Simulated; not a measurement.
{"formula": "Rb2KIrO6", "space_group": "Fm-3m", "property": "relaxed structure and formation energy", "method": {"name": "r²SCAN", "program": "dft", "known_error": "On oxides and halides in our tests, it missed measured formation enthalpies by 0.07 eV per atom and volumes by 1% on average. Its competing phases and elements may have used any of our builds. Put on one zero, their energies agreed within 0.13 meV per atom in nine of ten, but about one magnetic run in fifty ended in another state."}, "notes": ["A learned potential took the relaxation's first steps, and DFT finished it. No distortion of lower symmetry was looked for, except any that an order of spins or orbitals brings, so the crystal may be unstable against one.", "The values with spin–orbit coupling rest on a further run, with no atom moved. All the others leave it out.", "The hull is built from a list of measured and predicted phases of these elements, in the same method. Most of those were relaxed by a learned potential and then loosely by DFT, which in a few left the potential's cell as it was.", "In our tests the cohesive energies of 22 transition metals missed by 0.4 eV per atom on average, and a compound carries its elements' errors in proportion.", "The formation energy is relative to bcc Rb, bcc K, fcc Ir and O₂ molecules.", "Our list of phases has no other structure of this formula, so none was compared."], "caution": "Some of these results are doubtful; see the notes after them.", "values": {"formation_energy_eV_per_atom": -1.106, "energy_above_hull_meV_per_atom": 72, "cohesive_energy_eV_per_atom": 3.76, "band_gap_eV": 0.64, "gap_is_direct": false, "least_direct_gap_eV": 0.66, "density_g_per_cm3": 4.79, "volume_Å3_per_atom": 17.28, "magnetic_order": "none", "formation_energy_with_spin_orbit_eV_per_atom": -1.11, "band_gap_with_spin_orbit_eV": 0.58, "least_direct_gap_with_spin_orbit_eV": 0.61, "dimensions_of_bonding": 3, "is_polar": false, "nearest_neighbours_Å": {"Ir–O": 1.84, "K–O": 2.59, "Rb–O": 3.15}, "neighbours": {"Rb": "12 O at 3.15 Å [distorted RbO₁₂ cuboctahedron]", "K": "6 O at 2.59 Å [KO₆ octahedron]", "Ir": "6 O at 1.84 Å [IrO₆ octahedron]", "O": "1 Ir at 1.84 Å, 1 K at 2.59 Å and 4 Rb at 3.15 Å"}, "shortest_distances_of_other_pairs_Å": {"Rb–K": 3.83, "Rb–Ir": 3.83}, "lowest_mixture_of_other_formulas": [{"formula": "Rb3IrO5", "space_group": "P3_121", "share_of_atoms": 0.6, "formation_energy_eV_per_atom": -1.299, "structure_is_by_analogy": true}, {"formula": "K3IrO5", "space_group": "C2/m", "share_of_atoms": 0.3, "formation_energy_eV_per_atom": -1.322, "structure_is_from": "our own calculations"}, {"formula": "O2", "space_group": "C2/m", "share_of_atoms": 0.1, "formation_energy_eV_per_atom": -0.028, "structure_is_from": "the Materials Project"}], "energy_above_that_mixture_meV_per_atom": 72}, "structure": {"cell": {"a": 8.841}, "sites": [["Rb", "8c", 0.25, 0.25, 0.25], ["K", "4a", 0, 0, 0], ["Ir", "4b", 0.5, 0.5, 0.5], ["O", "24e", 0.2924, 0, 0]], "relaxed_in": "r²SCAN", "before_relaxation": {"source": "a calculated one from the Alexandria database", "space_group": "Fm-3m", "cell": {"a": 9.005}, "sites": [["Rb", "8c", 0.25, 0.25, 0.25], ["K", "4a", 0, 0, 0], ["Ir", "4b", 0.5, 0.5, 0.5], ["O", "24e", 0.2927, 0, 0]]}}, "notes_on_the_results": {"notes": ["With a gap as narrow as this crystal's, r²SCAN can put the wrong valley lowest, as it does in Ge.", "No moments survive from a start with parallel spins.", "The band gap is indirect, from Γ to X. The least direct gap lies at X.", "In our tests on compounds of Rh, Ir, Pd, Pt or Au with oxygen or a halogen, so narrow a gap in r²SCAN was typically 45 to 65% narrower than HSE06's, which may itself be too wide."]}, "run_times": {"relaxation_and_ground_state": ["The learned potential PET-MAD, first guess at the structure, which DFT may not use (10 atoms): 8 s on 4 vCPUs (AMD EPYC).", "r²SCAN single point, 3 runs (10 atoms): from 7 s (4×4×4 k-mesh) to 10 s (4×4×4 k-mesh, spin-polarised) on 4 vCPUs (Intel Xeon), summing to 25 s.", "r²SCAN relaxation (10 atoms, 5×5×5 k-mesh, 5 steps): 12 s on 4 vCPUs (Intel Xeon).", "r²SCAN single point with band energies, 3 runs (10 atoms, 5×5×5 k-mesh): from 8 s (bands at 12 k-points) to 11 s (bands at 47 k-points) on 4 vCPUs (Intel Xeon), summing to 29 s.", "r²SCAN+SOC single point with band energies (10 atoms, 4×4×4 k-mesh, bands at 9 k-points): 13 s on 4 vCPUs (Intel Xeon).", "Together these used 5.8 vCPU-minutes."]}}